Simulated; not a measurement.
{"formula": "BaSrZn2F8", "space_group": "I-4", "property": "relaxed structure and formation energy", "method": {"name": "r²SCAN", "program": "dft", "known_error": "On oxides and halides in our tests, it missed measured formation enthalpies by 0.07 eV per atom and volumes by 1% on average. Its competing phases and elements may have used any of our builds. Put on one zero, their energies agreed within 0.13 meV per atom in nine of ten, but about one magnetic run in fifty ended in another state."}, "notes": ["A learned potential took the relaxation's first steps, and DFT finished it. No distortion of lower symmetry was looked for, except any that an order of spins or orbitals brings, so the crystal may be unstable against one.", "The hull is built from a list of measured and predicted phases of these elements, in the same method. Most of those were relaxed by a learned potential and then loosely by DFT, which in a few left the potential's cell as it was.", "A label such as Zn1 counts that element's sites, in the structure's order.", "The formation energy is relative to bcc Ba, fcc Sr (ferromagnetic in r²SCAN, unlike the real metal; the moments lower that metal by about 8 meV per Sr atom), hcp Zn and F₂ molecules.", "Our list of phases has no other structure of this formula, so none was compared.", "The gap of a halide in r²SCAN is typically 25 to 35% too narrow, by our tests."], "values": {"formation_energy_eV_per_atom": -3.375, "energy_above_hull_meV_per_atom": 45, "cohesive_energy_eV_per_atom": 4.53, "band_gap_eV": 5.74, "gap_is_direct": true, "least_direct_gap_eV": 5.74, "density_g_per_cm3": 4.54, "volume_Å3_per_atom": 15.48, "magnetic_order": "none", "dimensions_of_bonding": 3, "is_polar": false, "nearest_neighbours_Å": {"Zn–F": 1.91, "Sr–F": 2.5, "Ba–F": 2.63}, "neighbours": {"Ba": "8 F (4 at 2.63 and 4 at 2.66 Å) [BaF₈ triangular dodecahedron]", "Sr": "8 F (4 at 2.50 and 4 at 2.53 Å) [SrF₈ triangular dodecahedron]", "Zn1": "4 F at 1.92 Å [ZnF₄ tetrahedron, angles 107 to 114°]", "Zn2": "4 F at 1.91 Å [ZnF₄ tetrahedron, angles 104 to 121°]", "F1": "1 Zn at 1.92 Å, 1 Sr at 2.53 Å and 1 Ba at 2.63 Å", "F2": "1 Zn at 1.91 Å, 1 Sr at 2.50 Å and 1 Ba at 2.66 Å"}, "shortest_distances_of_other_pairs_Å": {"Ba–Zn": 3.92, "Sr–Zn": 3.92}, "lowest_mixture_of_other_formulas": [{"formula": "Ba2Zn3F10", "space_group": "C2/m", "share_of_atoms": 0.469, "formation_energy_eV_per_atom": -3.253, "structure_is_from": "the Materials Project"}, {"formula": "Ba2Zn7F18", "space_group": "P-1", "share_of_atoms": 0.281, "formation_energy_eV_per_atom": -2.968, "structure_is_from": "the Materials Project"}, {"formula": "SrF2", "space_group": "Fm-3m", "share_of_atoms": 0.25, "formation_energy_eV_per_atom": -4.24, "structure_is_from": "the Materials Project"}], "energy_above_that_mixture_meV_per_atom": 45}, "structure": {"cell": {"a": 5.549, "c": 12.07}, "sites": [["Ba", "2a", 0, 0, 0], ["Sr", "2c", 0, 0.5, 0.25], ["Zn", "2b", 0, 0, 0.5], ["Zn", "2d", 0, 0.5, 0.75], ["F", "8g", 0.1422, 0.2528, 0.4136], ["F", "8g", 0.1651, 0.751, 0.828]], "relaxed_in": "r²SCAN", "before_relaxation": {"source": "a calculated one from the Alexandria database", "space_group": "I-4", "cell": {"a": 5.647, "c": 12.259}, "sites": [["Ba", "2a", 0, 0, 0], ["Sr", "2c", 0, 0.5, 0.25], ["Zn", "2b", 0, 0, 0.5], ["Zn", "2d", 0, 0.5, 0.75], ["F", "8g", 0.1409, 0.2575, 0.415], ["F", "8g", 0.1617, 0.7554, 0.8254]]}}, "notes_on_the_results": {"notes": ["Through its 8 F, Ba shares edges with 4 Sr, and corners with 8 Zn. Through its 8 F, Sr shares edges with 4 Ba, and corners with 8 Zn. Through its 4 F, each Zn shares corners with 4 Ba and 4 Sr.", "No moments survive from a start with parallel spins.", "The band gap is direct, at Γ."]}, "run_times": {"relaxation_and_ground_state": ["The learned potential PET-MAD, first guess at the structure, which DFT may not use (12 atoms): 11 s on 4 vCPUs (AMD EPYC).", "r²SCAN single point, 2 runs (12 atoms): 16 s (4×4×4 k-mesh, spin-polarised) and 18 s (200 k-points) on 4 vCPUs (AMD EPYC).", "r²SCAN relaxation (12 atoms, 4×4×4 k-mesh, 5 steps): 16 s on 4 vCPUs (AMD EPYC).", "r²SCAN single point with band energies, 2 runs (12 atoms, 4×4×4 k-mesh): 10 s (bands at 3 k-points) and 18 s (bands at 49 k-points) on 4 vCPUs (AMD EPYC).", "Together these used 5.9 vCPU-minutes."]}}